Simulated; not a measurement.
{"formula": "Ta4MnFe3", "space_group": "P4/mmm", "property": "optical response and colour of a metal", "method": {"name": "r²SCAN", "program": "dft", "known_error": "In our tests on 21 metals, its reflectance near 633 nm missed the measured one by 4 percentage points in the median, but by 19 to 28 in copper, TiN and AuAl₂, and in an earlier test by 38 in VN."}, "notes": ["The spectrum is that of independent particles, without local fields or spin–orbit coupling. The free electrons' damping isn't calculated, but taken as 0.1 eV. The transitions between bands are smeared by 0.1 eV, and their lifetimes, which would smooth peaks and dips, are left out.", "A reflectance is a flat surface's at normal incidence, and the colour is that of its mirror reflection in daylight. They and ε are means over polarisations. The film is free-standing and has that mean ε, and the sunlight is AM1.5G. The sphere is far smaller than the wavelength, and a value for a range is a mean over photon energy.", "These are the figures of the magnetic order that is given, and can change much with that order. The plasma energy and colour can be far off if the moments are false.", "The lowest plasmon is taken as the first energy at which ε₁ rises through zero with an ε₂ under 2, or under 5 if that zero is sharp. The strongest peak of energy loss can lie far higher. Over 8 eV ε₁ often grazes zero, so the plasmon can be many eV wide, and another zero could have counted. Its energy hasn't been tested against measurement.", "The remaining notes are on the crystal's structure and ground state.", "r²SCAN puts the magnetic metals Cr, Fe and Co too low in energy beside many of their compounds, so one that has been made can seem unstable, most of all where that element is among its competing phases.", "r²SCAN can give a metal moments that are too large, or that the real one lacks, and can choose the wrong order."], "values": {"unscreened_plasma_energy_of_free_electrons_eV": 4.34, "least_unscreened_plasma_energy_over_polarisations_eV": 3.46, "polarisation_of_plasmon_and_onset": "across c", "lowest_plasmon_eV": 21.19, "interband_onset_eV": null, "reflectance_percent": {"450 nm": 55, "550 nm": 55, "633 nm": 55, "650 nm": 54}, "permittivity_at_633_nm": {"ε1": 11, "ε2": 28}, "interband_ε2": {"0.5 eV": 53, "0.75 eV": 28, "1 eV": 22, "1.25 eV": 28, "1.5 eV": 27, "2 eV": 29, "3 eV": 23, "5 eV": 15}, "colour_CIELAB": {"L*": 79, "a*": 0, "b*": 0, "C*": 0}, "sunlight_absorbed_by_an_opaque_piece_percent": 43, "daylight_through_a_10_nm_film_percent": 15, "width_of_hyperbolic_range_eV": 0.0, "absorption_of_a_small_sphere_in_water_um2_per_um3": {"400 to 700 nm": 9.2, "700 to 1350 nm": 4.2}, "mean_interband_ε2_from_800_to_2500_nm": 29}, "structure": {"cell": {"a": 3.054, "c": 12.262}, "sites": [["Ta", "2g", 0, 0, 0.1238], ["Ta", "2g", 0, 0, 0.3743], ["Mn", "1c", 0.5, 0.5, 0], ["Fe", "1d", 0.5, 0.5, 0.5], ["Fe", "2h", 0.5, 0.5, 0.2479]], "relaxed_in": "r²SCAN", "starting_structure": "a calculated one from the Alexandria database"}, "ground_state": {"method": "r²SCAN", "program": "dft", "energy_above_hull_meV_per_atom": 35, "magnetic_order": "ferromagnetic"}, "notes_on_the_results": {"notes": ["The free electrons' plasma energy is 4.34 eV (4.7 across c and 3.5 along c). The plasmon is given for light polarised across c, where the crystal conducts best. That polarisation's ε₁ first rises through zero at 0.90 eV, but with an ε₂ of 23 that is too damped to count as a plasmon. The lowest zero that is sharp, or has little loss, is the plasmon at 21.19 eV.", "Up to 8 eV, the mean ε₂ of the transitions between bands has a local peak of 29 at 2.1 eV. For light polarised across c, the ε₂ of the transitions between bands is already over 1 at 0.3 eV, the lowest energy that is looked at, so no onset is given. A clear window, in which it stays under 1 just above the plasmon, is looked for only where the plasmon lies under 5 eV.", "The absorption of a small sphere of it in water has no strong, clear peak between 0.5 and 5 eV, but rises to 36 μm² per μm³ by 5 eV. The sphere's plasmon needs ε₁ near −3.5 and a small ε₂.", "From 2.96 eV to 3.17 eV, ε₁ is negative for one polarisation and positive for another, and that is the widest of several such stretches. But to count as hyperbolic it has to be larger in size than ε₂ in both, and no such range is 0.05 eV wide. Within that stretch it comes nearest at 3.03 eV, where ε is 0.52 + 22i across c and −0.60 + 23i along c."]}, "run_times": {"this_property": ["r²SCAN single point with independent-particle optics (8 atoms, 768 k-points, 192-point k-mesh for the optics, 137 bands, k·p interpolation between the k-points, spin-polarised): 4.5 min on 4 vCPUs (Intel Xeon)."]}}